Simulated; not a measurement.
{"formula": "YScIr2Ga4", "space_group": "Amm2", "property": "Mössbauer parameters", "of": {"nucleus": "193Ir"}, "method": {"name": "r²SCAN", "program": "dft", "known_error": "These runs use's own PAW data, which differ from the ground state's."}, "notes": ["Spin–orbit coupling is left out, which can move the gradients at and beside Ir. In our tests it moved some heavy elements' by next to nothing, and Bi's in Bi₂Se₃ by over half."], "values": {"sites": {"Ir1": {"isomer_shift_mm_per_s": 0.63, "quadrupole_splitting_mm_per_s": 1.78, "Vzz_1e21_V_per_m2": 10.8, "asymmetry": 0.66, "Vzz_axis": "along a"}, "Ir2": {"isomer_shift_mm_per_s": 0.45, "quadrupole_splitting_mm_per_s": 2.11, "Vzz_1e21_V_per_m2": 13.2, "asymmetry": 0.45, "Vzz_axis": "along a"}}, "mean_isomer_shift_mm_per_s": 0.54}, "structure": {"cell": {"a": 6.648, "b": 4.251, "c": 9.887}, "sites": [["Y", "2a", 0, 0, 0], ["Sc", "2b", 0.5, 0, 0.1645], ["Ir", "2a", 0, 0, 0.2861], ["Ir", "2b", 0.5, 0, 0.8783], ["Ga", "4c", 0.2024, 0, 0.7148], ["Ga", "4c", 0.3069, 0, 0.4451]], "relaxed_in": "r²SCAN", "starting_structure": "a calculated one from the Open Quantum Materials Database"}, "ground_state": {"method": "r²SCAN", "program": "dft", "energy_above_hull_meV_per_atom": 50, "magnetic_order": "none"}, "notes_on_the_results": {"notes": ["The parameters are for atoms at rest. Velocities are for the γ ray of 73 keV. The splitting has the sign of eQVzz, for the ground level's tabulated quadrupole moment Q of +751 mb (Stone, IAEA, INDC(NDS)-0833, 2021). A site's number counts its element's sites in the structure's order.", "By Löwdin's projections in the DFT code, Ir1's d orbitals hold 8.12 electrons, and dxy + dx²−y² − (dxz + dyz)/2 − dz² is +0.05, with z along the axis of Vzz; Ir2's d orbitals hold 8.13 electrons, and dxy + dx²−y² − (dxz + dyz)/2 − dz² is +0.01, with z along the axis of Vzz. These counts move charge from anions to cations, so they compare only between sites with like neighbours, and to about 0.03 electron. A positive imbalance makes Vzz more positive, but uneven p orbitals, which aren't counted, often outweigh it.", "The isomer shift is against Ir metal, from the density at the nucleus by a straight line that is fitted to the measured shifts of 7 sites. So few sites make the known error itself unsure, and five of them are complex ions, which we calculated in salts of our own choice."]}, "run_times": {"this_property": ["r²SCAN single point with electric field gradients (8 atoms, 3,000 k-points): 3.2 min on 4 vCPUs (Intel Xeon).", "r²SCAN single point with electric field gradients on a coarser k-mesh as a check (8 atoms, 1,350 k-points): 91 s on 4 vCPUs (Intel Xeon).", "r²SCAN single point (8 atoms, 600 k-points): 66 s on 4 vCPUs (AMD EPYC).", "Together these used 23 vCPU-minutes."]}}